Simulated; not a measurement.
{"formula": "Ba8Pt3Cu", "space_group": "R-3m", "property": "electric field gradients and quadrupole couplings", "method": {"name": "r²SCAN+rVV10", "program": "dft", "known_error": "These runs use's own PAW data, which differ from the ground state's."}, "notes": ["The gradients are for atoms at rest. Vzz is the tensor's principal value of largest size. A coupling is the size of eQVzz/h, for the isotope's tabulated quadrupole moment Q (Stone, IAEA, INDC(NDS)-0833, 2021). A site's number counts its element's sites in the structure's order.", "Spin–orbit coupling is left out, which can move the gradients at and beside Pt. In our tests it moved some heavy elements' by next to nothing, and Bi's in Bi₂Se₃ by over half.", "We haven't compared a gradient at Pt with measurement, so the known error doesn't cover it."], "caution": "Some of these results are doubtful; see the notes after them.", "values": {"sites": {"Ba1": {"Vzz_1e21_V_per_m2": 0.61, "asymmetry": 0.0, "isotope": "137Ba", "quadrupole_coupling_size_MHz": 3.5, "highest_NQR_line_MHz": 1.75}, "Ba2": {"Vzz_1e21_V_per_m2": 1.61, "asymmetry": 0.59, "isotope": "137Ba", "quadrupole_coupling_size_MHz": 9.17, "highest_NQR_line_MHz": 4.84}, "Pt": {"Vzz_1e21_V_per_m2": -4.62, "asymmetry": 0.56, "Vzz_axis": "at 77° to its shortest bond (to Ba)"}, "Cu": {"Vzz_1e21_V_per_m2": -0.76, "asymmetry": 0.0, "isotope": "63Cu", "quadrupole_coupling_size_MHz": 4.07, "highest_NQR_line_MHz": 2.03}}}, "structure": {"cell": {"a": 9.143, "c": 22.381}, "sites": [["Ba", "6c", 0, 0, 0.2425], ["Ba", "18h", 0.1621, 0.8379, 0.0911], ["Pt", "9d", 0.5, 0, 0.5], ["Cu", "3b", 0, 0, 0.5]], "relaxed_in": "r²SCAN+rVV10", "starting_structure": "a calculated one from the Alexandria database"}, "ground_state": {"method": "r²SCAN+rVV10", "program": "dft", "energy_above_hull_meV_per_atom": 40, "magnetic_order": "none", "kind_of_order_is_decided_in_this_method": false}, "notes_on_the_results": {"notes": ["By Löwdin's projections in the DFT code, Pt's d orbitals hold 9.19 electrons, and dxy + dx²−y² − (dxz + dyz)/2 − dz² is −0.02, with z along the axis of Vzz. These counts move charge from anions to cations, so they compare only between sites with like neighbours, and to about 0.03 electron. A positive imbalance makes Vzz more positive, but uneven p orbitals, which aren't counted, often outweigh it.", "The gradient at Pt is what is left of large parts that cancel.", "At Ba1, Ba2 and Cu, a coarser mesh of k-points may change the gradient by up to a quarter, or by 0.04 × 10²¹ V/m² where it is small.", "The remaining notes are on the crystal's structure and ground state.", "The magnetic order is undecided, since the lowest states are too close to rank with confidence."]}, "run_times": {"this_property": ["r²SCAN+rVV10 single point with electric field gradients (12 atoms, 7×7×7 k-mesh): 2.1 min on 4 vCPUs (Intel Xeon).", "r²SCAN+rVV10 single point with electric field gradients on a coarser k-mesh as a check (12 atoms, 6×6×6 k-mesh): 87 s on 4 vCPUs (Intel Xeon).", "r²SCAN+rVV10 single point (12 atoms, 6×6×6 k-mesh): 26 s on 16 vCPUs (AMD EPYC).", "Together these used 21 vCPU-minutes."]}}